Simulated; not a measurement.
{"formula": "Sc2MnNi9", "space_group": "P4/mmm", "property": "magnetic moments under pressure", "method": {"name": "r²SCAN, from cells of slightly less and more volume with the shape and atoms relaxed, at 0 K", "program": "dft", "known_error": "In our tests of r²SCAN on three strongly magnetic metals, the net moment's fall with pressure was within 12% of the measured one in two of them, but three times too small in YFe₂, and in 29 crystals whose d ln m/d ln V was 1 or more, another meta-GGA found no magnetic order in half, and typically differed by a factor of two in the rest."}, "notes": ["The remaining notes are on the crystal's structure and ground state.", "r²SCAN can give a metal moments that are too large, or that the real one lacks, and can choose the wrong order."], "structure": {"cell": {"a": 3.638, "c": 10.887}, "sites": [["Sc", "2g", 0, 0, 0.3298], ["Mn", "1a", 0, 0, 0], ["Ni", "1c", 0.5, 0.5, 0], ["Ni", "2e", 0, 0.5, 0.5], ["Ni", "2h", 0.5, 0.5, 0.3304], ["Ni", "4i", 0, 0.5, 0.1578]], "relaxed_in": "r²SCAN", "starting_structure": "a calculated one from the Alexandria database"}, "values": {"log_moment_slope_with_log_volume": 0.91, "hydrostatic_bulk_modulus_GPa": 166}, "ground_state": {"method": "r²SCAN", "program": "dft", "energy_above_hull_meV_per_atom": 42, "magnetic_order": "ferromagnetic"}, "notes_on_the_results": {"notes": ["With 2% less and more volume (steps of 0.02 in ln V), and the shape and atoms relaxed, in the same magnetic order, the pressure changes by +3.48 and −3.18 GPa, which is a bulk modulus of 166 GPa. Each 1% of volume changes a by 0.34% and c by 0.32%.", "The integral of the spin density's size, which is 0.78 μB per atom, changes by −1.82% when squeezed and by +1.83% when stretched, so d ln m/d ln V is 0.91. The net moment changes by −0.091 and +0.092 μB per formula unit."]}, "run_times": {"this_property": ["r²SCAN relaxation in a fixed cell, 5 runs (12 atoms, 588 k-points, spin-polarised): from 14 s (1 step) to 40 s (3 steps) on 16 vCPUs, summing to 1.8 min."]}}